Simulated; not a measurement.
{"fragment": "CH2C(O)CHCC(CC)CC", "formula": "C9H3O", "face": "Ru(10-11)", "about": "Part of a network of reactions for the thermal atomic layer deposition of Ru on itself. The slab was cut from the crystal at rev-vdW-DF2's lattice (a = 2.711, c = 4.276 Å), and is 6.5 Å thick, with its lowest 50% of atoms held. In rev-vdW-DF2 its surface energy is 10% above that of the lowest face that was tried, (0001). In rev-vdW-DF2's tests of this slab with Cl, CO and an adatom, a finer k-mesh than the energies' moved an energy of adsorption by up to 0.02 eV (1.0%), a wider cell (where the site was the same) by 0.008 eV (0.4%), and more held layers by 0.09 eV (4.8%), where the percentages are of those energies' mean size.", "method": "Plane-wave PAW DFT. rev-vdW-DF2 made the structures and vibrations, from starts that learned potentials proposed, and r²SCAN+rVV10, optB88-vdW and RPBE are single points on those structures. optB88-vdW is close kin to rev-vdW-DF2, so their agreement shows little, and RPBE has no dispersion, so it binds large fragments too weakly. A star marks what is adsorbed. Each fragment is alone in its cell on a clean face, where a film that grows is crowded and rough. Energies are electronic, with no zero-point energy unless they say so. The slab is Ru96, with its lowest 48 atoms held, in a cell of 1.59 nm² by 22.5 Å, with a dipole correction. Its k-mesh is 2×2 shifted for structures and 2×2 shifted for energies, which are extrapolated from a Gaussian smearing of 0.2 eV. Each energy had a search for lower electronic states. rev-vdW-DF2's also tested for a magnet, and the other methods have spin only where it found one. Free molecules and solids were relaxed in rev-vdW-DF2 too, in cells and meshes of their own, and each method has one cutoff for them and the slab. Atoms count as bonded within 1.22 times the sum of their covalent radii plus 0.1 Å, and hollows of different stacking aren't told apart. Wavenumbers are with the slab held still, so by the reduced mass the stretch of a bond to one of its atoms is too low, by up to about half where that atom is much the lighter.", "search": "The learned potential PET-MAD relaxed 112 starts, which were made by docking it at random sites. It then tried 96 changes to the lowest. Another learned potential relaxed 144 more starts. DFT relaxed 4 of the proposed structures.", "known_errors": ["Against 9 binding energies of H, O and small molecules on Ru, Rh and Ir, derived from measurements, the mean absolute error was 0.33 eV (29% of the mean size) in rev-vdW-DF2, 0.49 (43%) in r²SCAN+rVV10, 0.33 (29%) in optB88-vdW and 0.29 (25%) in RPBE. In rev-vdW-DF2, all of them were too strong. RPBE's error is mostly that of NH₃ and two alkanes, which it binds too weakly or not at all. In rev-vdW-DF2, 7 differences between them of over 0.2 eV (0.61 on average) were 25% off, and 100% had the right sign. So rev-vdW-DF2 missed our pass mark (0.2 eV and 25%, with differences under 50% off and 85% right in sign). Trends between faces are barely tested. No measured case had a halogen, a precursor or a large ligand, or was on Mo or a compound.", "A random 75 early fragments were searched again, about three times as hard and from another seed. In rev-vdW-DF2 that found a state over 0.1 eV lower (3% of a mean formation energy) in 6 of them, by at most 0.8 eV. The larger ones among them had had about 50 to 65 starts on PET-MAD, where later ones have 112."], "first_starts_that_became_something_else_on_PET-MAD": {"cyclo[C(C)C(CC)CCHC(O)CH2]*": 2, "cyclo[C(C)C(CC)C(CHC(CH2)(O))]*": 2, "cyclo[C(CC)CCCH2C(O)CHC]*": 2, "cyclo[C(CC)C(CHC(CH2)(O))CC]*": 1, "others": 7}, "formation_energy_eV": {"reaction": "9 CH4(g) + H2O(g) → CH2C(O)CHCC(CC)CC* + 17.5 H2(g)", "rev-vdW-DF2": 9.7, "r²SCAN+rVV10": 10.73, "optB88-vdW": 10.05, "RPBE": 13.45, "range": "3.75 eV, 34% of their mean size (1.03 eV without RPBE)", "signs": "agree"}, "in_rev-vdW-DF2": {"bonded": "C to 3 Ru (×2); C to 2 Ru (×3); C to 1 Ru (×4); O to 2 Ru", "bonds_to_the_slab_Å": {"C1–Ru(s)": [1.98, 2.04, 2.4], "C2–Ru(s)": [2.15, 2.21], "C3–Ru(s)": [2.12], "C4–Ru(s)": [2.15, 2.24], "C5–Ru(s)": [1.97, 2.04, 2.39], "C6–Ru(s)": [2.04, 2.19], "C7–Ru(s)": [2.22], "C9–Ru(s)": [2.44], "C10–Ru(s)": [2.21], "O13–Ru(s)": [2.06, 2.19]}, "own_bonds_Å": {"C1–C2": 1.37, "C2–C3": 1.48, "C3–C4": 1.47, "C4–C5": 1.38, "C3–C6": 1.45, "C6–C7": 1.42, "C7–C9": 1.45, "C9–C10": 1.44, "C9–O13": 1.36}, "bader_charge_e": -2.24, "bader_charges_e": {"C1": -0.42, "C2": -0.26, "C3": -0.02, "C4": -0.26, "C5": -0.43, "C6": -0.24, "C7": -0.08, "C9": 0.49, "C10": -0.17, "O13": -1.0}, "work_function_eV": {"clean": 5.2, "with_it": 4.89}, "d_band_centre_of_the_bonded_atoms_when_clean_eV": -1.38, "largest_move_of_a_slab_atom_Å": 0.24, "wavenumbers_cm-1": "133 181 221 262 279 320 351 355 369 384 398 417 447 448 475 513 542 590 615 630 679 689 773 830 874 934 962 1008 1087 1151 1206 1298 1325 1346 1391 1415 2785 3049 3060", "poses_and_their_eV_above_it_on_the_structures_mesh": [["C to 3 Ru (×2); C to 2 Ru (×3); C to 1 Ru (×4); O to 2 Ru", 0.0], ["C to 4 Ru; C to 2 Ru (×3); C to 1 Ru (×3); C to 3 Ru; O to 2 Ru", 0.2], ["C to 4 Ru (×2); C to 2 Ru (×2); C to 1 Ru (×4); C to 3 Ru; O to 1 Ru", 0.28], ["C to 4 Ru; C to 2 Ru (×3); C to 1 Ru (×4); C to 3 Ru; O to 1 Ru", 0.4]], "structure_Å": "C1 0.00 0.00 1.06; C2 0.88 -0.97 1.46; C3 0.58 -2.39 1.77; C4 -0.75 -2.94 1.46; C5 -1.85 -2.22 1.05; C6 1.73 -3.28 1.65; C7 2.01 -4.58 2.15; H8 1.42 -5.11 2.89; C9 3.36 -4.99 1.81; C10 3.95 -6.30 1.87; H11 5.04 -6.30 2.12; H12 3.40 -7.07 2.44; O13 4.17 -3.93 1.51; Ru(s) 2.10 -0.14 -0.09; Ru(s) -1.74 -0.43 0.07; Ru(s) 0.05 1.70 0.06; Ru(s) 0.36 -2.17 -0.32; Ru(s) -1.37 -4.24 -0.13; Ru(s) -3.51 -2.55 0.05; Ru(s) 3.01 -2.61 0.21; Ru(s) 1.23 -4.70 0.08; Ru(s) 3.28 -6.34 -0.23; Ru(s) 5.00 -4.23 -0.35"}, "run_times": ["a search for a fragment's poses with the learned potential PET-MAD (109 atoms): 1,255 s on 16 vCPUs (Intel Xeon).", "relaxations with a learned potential, and not DFT (109 atoms): 27 s on one shared H100.", "rev-vdW-DF2 relaxation of a slab, 5 runs (96 to 109 atoms): 107 to 402 s each on 16 vCPUs (AMD EPYC, Intel Xeon).", "rev-vdW-DF2 single point on a slab, with a search for lower electronic states, 3 runs (96 to 109 atoms): 80 to 1,693 s each on 16 vCPUs (Intel Xeon).", "r²SCAN+rVV10 single point on a slab, with a search for lower electronic states, 2 runs (96 to 109 atoms): 244 to 357 s each on 16 vCPUs (AMD EPYC, Intel Xeon).", "optB88-vdW single point on a slab, with a search for lower electronic states, 2 runs (96 to 109 atoms): 49 to 74 s each on 16 vCPUs (AMD EPYC).", "RPBE single point on a slab, with a search for lower electronic states, 2 runs (96 to 109 atoms): 49 to 169 s each on 16 vCPUs (AMD EPYC, Intel Xeon).", "rev-vdW-DF2 force constants of an adsorbate by finite differences in the DFT code, 3 runs (109 atoms): 1,675 to 2,748 s each on 16 vCPUs (Intel Xeon)."]}